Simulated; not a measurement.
{"formula": "BaAgScS3", "space_group": "Pnma", "property": "point defect", "of": {"defect": "La on Ba's site"}, "method": {"name": "r²SCAN supercell at one k-point, searched from several starting structures in PBEsol, corrected for its size, and set against HSE06's band edges", "program": "VASP 6.6.1, with our DFT code for the band edges and the permittivity, and pydefect 0.10.1 for the correction"}, "notes": ["Charges from +1 to −1 were calculated, in a supercell of 72 atoms whose images lie 10.1 Å apart. There, at one mean-value k-point, away from Γ, VASP relaxed ten defect structures with PBEsol, and then, with r²SCAN, the best at each charge that the defect held. A relaxation stops, often at its first step in the second functional, once it is predicted to gain under 4 meV more in the first or 8 meV in the second, and that gain is counted. One that runs out of steps may have up to 50 meV left. The size correction (after Kumagai and Oba) uses a static permittivity of 13 to 20 by axis.", "Only the nearest neighbours are listed, so longer bonds may be left out.", "The remaining notes are on the crystal's structure and ground state.", "r²SCAN puts Cu's and Ag's filled d levels too high, so such a compound's gap is typically 0.6 to 1.1 eV too narrow, and can close."], "caution": "Some of these results are doubtful; see the notes after them.", "structure": {"cell": {"a": 13.721, "b": 4.006, "c": 10.132}, "sites": [["Ag", "4c", 0.0047, 0.25, 0.0959], ["Ba", "4c", 0.2651, 0.25, 0.5464], ["Sc", "4c", 0.4837, 0.25, 0.838], ["S", "4c", 0.1073, 0.25, 0.8612], ["S", "4c", 0.136, 0.25, 0.2666], ["S", "4c", 0.4097, 0.25, 0.0684]], "relaxed_in": "r²SCAN", "starting_structure": "a calculated one from the Open Quantum Materials Database"}, "values": {"host_band_gap_eV": 1.88, "stable_charges": [1, 0], "transition_levels": [{"charges": "+1/0", "above_valence_band_eV": 1.84, "below_conduction_band_eV": 0.04, "kind": "shallow donor"}], "formation_energy_with_fermi_level_at_valence_band_top_eV": {"+1": 0.19, "0": 2.03}, "formation_energy_with_fermi_level_in_mid_gap_eV": 1.13, "growth_for_these_energies": {"favours_the_defect": "most", "chemical_potentials_from_elements_at_0_K_eV": {"La": -6.06, "Ba": -4.56}, "in_equilibrium_with": ["the phases into which the crystal would decompose, in its place", "elemental Ag", "solid BaAg₂S₂ from our own calculations", "solid Ba₂LaAg₅S₆ from the Materials Project"]}}, "ground_state": {"method": "r²SCAN", "program": "our DFT code", "energy_above_hull_meV_per_atom": 22, "magnetic_order": "none"}, "notes_on_the_results": {"notes": ["Aligned by the mean electrostatic potential, HSE06's valence-band top lies 0.40 eV below r²SCAN's, and its conduction-band bottom 0.23 eV above r²SCAN's, whose gap is 1.26 eV with the supercell's settings. Unless it is said below, a deep level stays put while those edges move, so its depth changes by that edge's shift.", "The level (+1/0) is shallow: no deeper state of its electron was found by a search that began in PBEsol, and a hydrogen-like model with a calculated band mass of 0.8 free-electron masses binds it by roughly 0.037 eV.", "At a charge of +1, it has 7 S at 2.99 to 3.18 Å and 3 Ag at 3.53 to 3.76 Å, where Ba had 7 S at 3.13 to 3.34 Å and 3 Ag at 3.59 to 3.77 Å.", "These energies put the crystal 22 meV per atom above its competing phases of other formulas, which is within the functional's error, so it is taken as level with them, which narrows the chemical potentials' range or fixes them.", "Where La has a partly filled d or f shell, its levels are less sure, since r²SCAN misplaces such a shell. At a charge of −1 the extra electrons spread widely from each of the search's usual starting structures that settled in PBEsol, whose conduction band lies too low. So four distorted starting structures were relaxed again at a k-point where that band lies 0.44 eV higher. None gave a settled structure with those electrons localised in the gap. A DX centre isn't ruled out."], "on_the_method": {"known_error": "Twenty donors' levels were 0.15 eV from measured ones on average, but the seven deeper than 0.1 eV were 0.4 off and the worst 1.4; formation energies were 0.5 eV off for Schottky and Frenkel pairs, nearly all in halides, and a like calculation of neutral oxygen vacancies was 0.8 eV off."}}, "run_times": {"this_property": ["Our DFT code, r²SCAN single point (24 atoms, 20 k-points): 15 s on 4 vCPUs (Intel Xeon).", "Our DFT code, HSE06 single point (24 atoms, 32 k-points): 2.3 min on 32 vCPUs (Intel Xeon).", "Our DFT code, r²SCAN single point with band energies (24 atoms, 63 k-points, bands at 4 k-points): 12 s on 16 vCPUs (Intel Xeon).", "Our DFT code, r²SCAN DFPT Γ-point phonons, permittivity and Born charges with their ground state (24 atoms, 48 k-points, further k-points of its own for the field's response): 4.8 min on 16 vCPUs (Intel Xeon).", "pydefect, finite-size charge corrections, 9 runs: 1 to 3 s each on 4 vCPUs (AMD EPYC), summing to 20 s.", "Its runs, timed or not, include those on the perfect crystal, and any on an element, but not those behind its hull of competing phases."]}}